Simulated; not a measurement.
{"property": "binding of a point defect to a dislocation", "host": "AlN", "host_structure": "wurtzite", "dislocation": "perfect basal screw dislocation", "burgers_vector": "1/3⟨11-20⟩, 3.11 Å long", "line": "⟨11-20⟩", "form": "shuffle set, in the middle of a six-membered ring (rings as seen along the line)", "defect": "Mg in place of Al", "series": ["Substitutes for Al, and its vacancy, at the perfect basal screw dislocation (shuffle set) in AlN, by defect", "Mg in place of Al at the dislocations of AlN, by dislocation"], "definition": "The defect's energy in the perfect crystal less that at its best place found at the core, each over the same cell without it, so that a positive value means attraction. The defect is defined by the atoms added and removed, and may take any shape. The main value has the Fermi level at the middle of each method's own gap, and on each side the charge that HSE06 makes stable there, among those found. The cores' own bands keep their filling.", "cell": "A periodic cell of 576 atoms, 12.4 Å long along the line, has two straight dislocations of opposite sign. Each lies 15 Å from the nearest other, and the cell was strained to cancel its mean stress, except along the line. They were begun undissociated, and the cell is too small for widely split partials. One dislocation takes the defect.", "method": "Plane-wave PAW DFT in our DFT code, at 0 K, with no vibrations or spin–orbit coupling. Every run has a cutoff of 330 eV (the middle of its fade, and below the program's default for many elements) and Gaussian smearing of 0.01 eV. r²SCAN relaxed the structures, at its own lattice. The values in HSE06 and a dielectric-dependent r²SCAN hybrid (23.6% exact exchange, which is 1/ε∞ in r²SCAN) are single points on those. Each supercell's energy follows our DFT code's search for lower electronic states, magnetic ones included. The reference is a perfect supercell of 576 atoms with the same length along the line. Forces are under 0.02 eV/Å, at the k-point (¼, ¼, ¼). Charged cells have Kumagai and Oba's correction, with r²SCAN's static permittivity (a mean of 8.2), and the two cells are aligned by the potential at the atoms farthest from the cores. A charge counts only where our own test finds its carriers bound to the defect, and not spread through the cell or along a core. A carrier that only a hybrid's own relaxation would trap is missed.", "search": "At the core the learned potential PET-MAD made 57 relaxations, from unlike sites and from random leaps. At each charge of the main search another learned potential relaxed 35 starts. DFT relaxed 25 structures: the lowest of those and some sites picked for their strain or bonding, and at other charges its own lowest and some with a bond opened. The perfect crystal was searched likewise, with 3 in DFT.", "known_errors": "This kind of calculation missed its small check against measurements. In Si, r²SCAN binds neutral O 44% and neutral B 90% more strongly than measured, and neutral Au 53% more weakly, though measurements average over sites. A weaker check of sites, mostly against images of nitride alloys, passed with 9 of 10: in eight cases in GaN, AlN and diamond (four from one experiment) r²SCAN puts the solute on the observed side of the core, as its size alone would, and in GaN it picks the dislocation that gathers more Al, but not the one that gathers more Mg. Binding energies in other hosts, and the charge levels, are unchecked. In 15 repeats, a cell with 1.8 times the atoms changed r²SCAN's binding by 0.025 eV (3%) on average, and by up to 0.08 eV (20%) for a charged dopant in GaAs. In 5, a longer line changed it by 0.016 eV (1%) on average. In 29 random cases, two searches from different seeds, one twice as wide and neither with exchanges of atoms, gave main values within 0.05 eV in 25. For a vacancy and an interstitial in SiC they differed by 0.6 and 0.7 eV (19 and 66%). In 6 cases the energy at some charge differed by over 0.1 eV, so the other charges and the levels are less sure. On 67 bindings in 14 semiconductors, r²SCAN in VASP differed by 0.024 eV (2%) on average, and at most by 0.18 eV (43%), for Cu in InP. That leaves out five in which VASP ended in another spin state, and those in which it gave no value. In 58 tests of r²SCAN, PBEsol and RPBE on small cells, these settings gave forces within 0.5% of those at 600 eV with the default cores.", "charge": {"at_the_core": -1, "in_the_perfect_crystal": -1}, "binding_energy_eV": {"r²SCAN": 0.92, "HSE06": 0.91, "dielectric-dependent r²SCAN hybrid": 0.95}, "agreement": "All find attraction. They span 0.04 eV, or 4% of their mean size.", "by_charge": {"+3": {"r²SCAN at the core": "4 N at 1.98–2.29 Å, 0.0 μB, but not stable while the clean core is neutral, so the core itself may hold these carriers", "r²SCAN in the perfect crystal": "not calculated"}, "+2": {"r²SCAN at the core": "4 N at 1.98–2.40 Å, 1.0 μB", "r²SCAN in the perfect crystal": "not calculated"}, "+1": {"r²SCAN at the core": "4 N at 1.97–2.36 Å, 0.0 μB", "r²SCAN in the perfect crystal": "leaves holes in a band"}, "0": {"r²SCAN at the core": "4 N at 2.05–2.24 Å, 1.0 μB", "r²SCAN in the perfect crystal": "4 N at 2.00–2.15 Å, 1.0 μB", "binding_eV": {"r²SCAN": 1.39, "HSE06": 1.46}}, "−1": {"r²SCAN at the core": "4 N at 2.06–2.20 Å, 0.0 μB", "r²SCAN in the perfect crystal": "4 N at 2.02–2.05 Å, 0.0 μB", "binding_eV": {"r²SCAN": 0.92, "HSE06": 0.91}}}, "charge_levels": {"about": "Transitions between the charges that count, in eV above the perfect crystal's valence edge, so with no shallow, hydrogen-like ones. HSE06 has only the charges that r²SCAN makes stable in or near its gap, at the core or in the crystal. The core's are given only within the window in which the clean core stays neutral, as judged by the clean array's bands and by opening a bond to trap two carriers, with like trials of one. Here it's narrowed by a deeper trap, which separate runs found by relaxing a guest's charged form without the guest.", "r²SCAN": {"crystal's_gap": 4.91, "in_the_perfect_crystal": {"0/−1": 0.29}, "window": [0.28, 4.6], "at_the_core": {"+2/+1": 0.32, "+1/0": 0.48, "0/−1": 0.76}, "binding_eV_with_the_Fermi_level_at_the_window's_ends": [1.62, 0.92]}, "HSE06": {"crystal's_gap": 5.59, "in_the_perfect_crystal": {"0/−1": 0.61}, "window": [0.27, 5.17], "at_the_core": {"+2/+1": 0.91, "+1/−1": 1.26}, "binding_eV_with_the_Fermi_level_at_the_window's_ends": [3.21, 0.91]}}, "by_place": {"about": "r²SCAN's binding at each unlike place that it relaxed, with the charge −1 there and in the perfect crystal.", "columns": ["x from the core's middle (Å)", "y", "the clean site's volume (% over the crystal's)", "nearest atoms", "binding (eV)"], "rows": [[1.0, -0.9, 3.4, "4 N at 2.06–2.20 Å", 0.92], [-0.8, 1.6, 2.7, "4 N at 2.03–2.16 Å", 0.77], [-1.8, -0.8, 0.8, "4 N at 2.01–2.19 Å", 0.61], [1.9, 1.7, -0.3, "4 N at 2.01–2.13 Å", 0.46], [7.3, 6.6, 0.0, "4 N at 2.02–2.05 Å", 0.01, "between the dislocations"]]}, "structures_in_r²SCAN": {"about": "Of the main states. Atoms are given in Å from the guest, with z along the line, and at the core y normal to (0001). The crystal's nearest neighbours are 1.89 Å apart. A Löwdin charge depends on its basis, and suits only a comparison of the two places.", "clean_core": {"period_ang": 3.11, "in_6.21_ang_of_line": {"rings_of_3_4_5_or_7_atoms": {}, "atoms_without_their_four_usual_neighbours": {}}, "shortest_and_longest_bonds_ang": {"Al–N": [1.84, 2.08]}, "least_and_greatest_bond_angle_deg": [91, 133]}, "at_the_core": {"ang_from_the_core's_middle": 1.3, "clean_site's_Voronoi_volume_percent_over_the_crystal's": 3.4, "clean_site's_neighbours": {"N": 4}, "electron's_potential_energy_at_the_clean_site_over_the_far_atoms'_eV": -0.65, "nearest_atoms": "4 N at 2.06–2.20 Å", "ang_off_its_site": 0.04, "host_atoms_that_moved_over_0.3_bonds": 0, "Lowdin_charge_e": 1.66, "moment_added_to_the_cell_muB": 0.0, "charge_correction_eV": 0.11, "atoms": ["Mg 0.00 0.00 0.00", "N 1.09 -0.58 1.66", "N 1.05 -0.61 -1.70", "N -1.84 -0.58 -0.97", "N -0.01 2.08 0.72", "Al -2.72 0.07 0.49", "N -1.68 -0.54 2.22", "Al 0.94 2.55 -0.85", "Al 1.00 -2.41 1.39", "N 0.03 -3.01 -0.24", "Al -1.76 -2.43 -0.68", "Al 2.74 0.02 -1.40", "Al 0.06 0.03 3.10", "N -0.02 1.93 -2.44", "Al 0.02 0.00 -3.13", "Al 0.99 -2.45 -1.76", "Al 2.78 0.04 1.75", "N -2.75 1.94 -0.06", "Al -1.74 2.55 1.36"]}, "in_the_perfect_crystal": {"nearest_atoms": "4 N at 2.02–2.05 Å", "ang_off_its_site": 0.01, "host_atoms_that_moved_over_0.3_bonds": 0, "Lowdin_charge_e": 1.65, "moment_added_to_the_cell_muB": 0.0, "charge_correction_eV": 0.11, "atoms": ["Mg 0.00 0.00 0.00", "N -0.97 -0.61 -1.67", "N -0.97 -0.62 1.67", "N 1.93 -0.62 0.00", "N 0.00 2.05 0.00", "N 0.00 -3.05 0.00", "Al 1.81 -2.46 0.00", "Al -0.91 -2.46 -1.57", "Al -0.91 -2.46 1.57", "Al 1.79 2.51 0.00", "Al -0.90 2.51 1.55", "Al -0.90 2.51 -1.55", "Al -0.01 0.01 3.11", "Al -0.01 0.01 -3.11", "Al 2.70 0.01 1.55", "Al 2.70 0.01 -1.55", "Al -2.69 0.01 1.57", "Al -2.69 0.01 -1.57"]}}, "run_times": ["r²SCAN relaxation of the host alone in the dipole's cell, with a search for lower electronic states, in our DFT code (576 atoms): 324 s on 16 vCPUs (AMD EPYC).", "a search of a defect's sites and shapes, with the learned potential PET-MAD, 2 runs (576 atoms): 298 to 492 s each on 16 vCPUs (AMD EPYC).", "r²SCAN relaxation of the defect in the dipole's cell, with a search for lower electronic states, in our DFT code, 25 runs (576 atoms): 19 to 121 s each on one H100.", "relaxations with a learned potential, and not DFT, 8 runs (576 atoms): 3 to 16 s each on one shared H100.", "r²SCAN relaxation of the host after the guest has left, in the dipole's cell, with a search for lower electronic states, in our DFT code, 6 runs (576 atoms): 20 to 28 s each on one H100.", "HSE06 single point of the defect in the dipole's cell, with a search for lower electronic states, in our DFT code, 6 runs (576 atoms): 31 to 51 s each on one H100.", "HSE06 single point of the host alone in the dipole's cell, with a search for lower electronic states, in our DFT code (576 atoms): 27 s on one H200.", "r²SCAN relaxation of carriers that the clean core traps, in the dipole's cell, with a search for lower electronic states, in our DFT code, 4 runs (576 atoms): 396 to 1,771 s each on 16 vCPUs (AMD EPYC, Intel Xeon).", "HSE06 single point of carriers that the clean core traps, in the dipole's cell, with a search for lower electronic states, in our DFT code (576 atoms): 1,418 s on 32 vCPUs (AMD EPYC).", "dielectric-dependent r²SCAN hybrid single point of the defect in the dipole's cell, with a search for lower electronic states, in our DFT code (576 atoms): 42 s on one H100.", "dielectric-dependent r²SCAN hybrid single point of the host alone in the dipole's cell, with a search for lower electronic states, in our DFT code (576 atoms): 50 s on one H200.", "r²SCAN relaxation of the host alone in the perfect supercell, with a search for lower electronic states, in our DFT code (576 atoms): 280 s on 16 vCPUs (AMD EPYC).", "r²SCAN relaxation of the defect in the perfect supercell, with a search for lower electronic states, in our DFT code, 3 runs (576 atoms): 19 to 77 s each on one H100.", "HSE06 single point of the defect in the perfect supercell, with a search for lower electronic states, in our DFT code, 2 runs (576 atoms): 32 to 37 s each on one H100.", "HSE06 single point of the host alone in the perfect supercell, with a search for lower electronic states, in our DFT code (576 atoms): 33 s on one H100.", "dielectric-dependent r²SCAN hybrid single point of the defect in the perfect supercell, with a search for lower electronic states, in our DFT code (576 atoms): 41 s on one H100.", "dielectric-dependent r²SCAN hybrid single point of the host alone in the perfect supercell, with a search for lower electronic states, in our DFT code (576 atoms): 37 s on one H200."]}